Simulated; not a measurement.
{"formula": "GdErO2Br2", "space_group": "P4mm", "property": "magnetic ground state among collinear orders", "method": {"name": "r²SCAN+rVV10", "program": "our DFT code", "known_error": "On compounds whose moments are Gd's in our tests, it told rightly whether a magnet has a net moment or is an antiferromagnet in 74 of 88, and gave a net moment to 14 of the 68 antiferromagnets. Its competing phases and elements may have used any of our builds. Put on one zero, their energies agreed within 0.13 meV per atom in nine of ten, but about one magnetic run in fifty ended in another state."}, "notes": ["The moments are spins alone, and a site's is that within a sphere whose radius is about 0.4 of its atom's shortest bond.", "Er is calculated as trivalent, with its 4f electrons held in the core, so their moment and levels are left out. Its PAW file is pslibrary's, regenerated with an added f projector that was set by agreement with VASP.", "The gap in r²SCAN+rVV10 is usually too narrow, but the 4f levels that are left out, above all Pr's and Tb's, can really lie inside a wide gap, and make the real one narrower still."], "caution": "Some of these results are doubtful; see the notes after them.", "values": {"magnetic_order_without_the_4f_moments_of_Er": "antiferromagnetic", "kind_of_order_is_decided_in_this_method": true, "net_moment_without_the_4f_moments_of_Er_μB_per_formula_unit": 0.0, "site_moments_without_the_4f_moments_of_Er_μB": {"Gd": [6.84, -6.84]}, "list_of_orders": [{"order": "the ground state's order (spins opposed in all of the Gd–Gd pairs at 3.83 Å and none at 8.20 Å)", "energy_meV_per_magnetic_atom": -2.0}, {"order": "spins opposed in all of the Gd–Gd pairs at 3.83 Å and all at 8.20 Å", "energy_meV_per_magnetic_atom": -2.0}, {"order": "spins opposed in half of the Gd–Gd pairs at 3.83 Å and all at 8.20 Å", "energy_meV_per_magnetic_atom": -1.1}, {"order": "spins opposed in half of the Gd–Gd pairs at 3.83 Å and none at 8.20 Å", "energy_meV_per_magnetic_atom": -1.1}, {"order": "parallel spins", "energy_meV_per_magnetic_atom": 0}]}, "structure": {"cell": {"a": 3.826, "c": 8.199}, "sites": [["Gd", "1a", 0, 0, 0], ["Er", "1b", 0.5, 0.5, 0.2777], ["O", "2c", 0.5, 0, 0.1452], ["Br", "1a", 0, 0, 0.476], ["Br", "1b", 0.5, 0.5, 0.8044]], "relaxed_in": "r²SCAN+rVV10", "starting_structure": "a calculated one from the Open Quantum Materials Database"}, "ground_state": {"method": "r²SCAN+rVV10", "program": "our DFT code", "energy_above_hull_meV_per_atom": 5}, "notes_on_the_results": {"notes": ["By their coarse meshes of k-points, the list's energies can be several meV off.", "Spins are opposed in all of the Gd–Gd pairs at 3.83 Å and in none at 5.41 Å. The spins form alternating (110) layers, 2.7 Å apart.", "This is the lowest state found from six collinear starts. The list's distances and energies, per Gd, are from rougher runs with fewer k-points, on the structure relaxed from parallel spins. With the full k-points, and relaxed only where that promised a gain, this state lies 2.0 meV per Gd below parallel spins. Relaxing this order promised next to no gain, so its structure is the one to which the parallel start relaxed. The list leaves out further states, from 0.0 up."]}}